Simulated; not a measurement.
{"formula": "YRhO3", "space_group": "C2/c", "property": "Bader charges", "method": {"name": "r²SCAN, with Bader's analysis of the density", "program": "our DFT code", "known_error": "In our tests on over 100 crystals, our DFT code's and VASP's mean charges of an element differed by 0.01 e in the median, and by about 0.3 e at most, in perchlorates, where our DFT code's match a calculation with all the electrons."}, "notes": ["Sites are numbered by element in the order of the structure's list, and are given only where an element's atoms differ by 0.05 e or more.", "A Bader charge is not an oxidation state: in a salt it's usually smaller, and in an alloy it also counts how the atoms share the space.", "Our own script averages the atoms' charges, and gives any maximum of the density on a bond between two like atoms of a non-metal or metalloid to those atoms.", "The remaining notes are on the crystal's structure and ground state.", "In our tests on compounds of Rh, Ir, Pd, Pt or Au with oxygen or a halogen, the gap in r²SCAN was typically 30 to 50% narrower than HSE06's, which may itself be too wide."], "caution": "The crystal's structure or ground state is in some doubt; see the notes after the results.", "values": {"mean_charges_e": {"Y": 2.24, "Rh": 1.32, "O": -1.19}, "charges_of_unlike_sites_e": {"O1": -1.18, "O2": -1.16, "O3": -1.22}, "mean_basin_volumes_Å3": {"Y": 12.4, "Rh": 11.8, "O": 11.4}}, "structure": {"cell": {"a": 9.795, "b": 5.483, "c": 9.269, "beta": 110.15}, "sites": [["Y", "8f", 0.1426, 0.186, 0.6345], ["Rh", "4c", 0.25, 0.25, 0], ["Rh", "4e", 0, 0.272, 0.25], ["O", "8f", 0.0662, 0.2282, 0.0613], ["O", "8f", 0.1489, 0.4622, 0.8179], ["O", "8f", 0.176, 0.0478, 0.3625]], "relaxed_in": "r²SCAN", "starting_structure": "a calculated one from the Alexandria database"}, "ground_state": {"method": "r²SCAN", "program": "our DFT code", "energy_above_hull_meV_per_atom": 86, "magnetic_order": "none"}, "notes_on_the_results": {"notes": ["The remaining notes are on the crystal's structure and ground state.", "The crystal lies 86 meV per atom above another structure of this formula, one from the Materials Project in space group Pnma."]}, "run_times": {"this_property": ["Our DFT code, r²SCAN single point with Bader charges (20 atoms, 192 k-points): 17 s on 16 vCPUs (Intel Xeon)."]}}